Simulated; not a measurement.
{"formula": "ScAlCr2O6", "space_group": "R3", "property": "lattice thermal conductivity", "of": {"temperature_K": 600}, "method": {"name": "the phonons' Boltzmann equation with three-phonon, four-phonon and isotope scattering but none by spins, and wave-like tunnelling between branches, on forces from r²SCAN+U", "program": "The DFT code, phono3py 4.13 and FourPhonon 1.3, with our own scripts for the force constants", "known_error": "In our test of r²SCAN near 300 K on 44 crystals that are bonded in three dimensions, it lay typically 13% above single crystals' measured values and 50% above polycrystals', and one in ten was off by a factor of 2. None of those was a metal or a magnet, or held hydrogen."}, "notes": ["The crystal is taken as perfectly ordered, and any mixing of its elements on one kind of site, as in a solid solution, would usually lower the conductivity, and greatly if their masses differ widely.", "The conductivity is a mean over directions, for the perfect lattice as it is at 0 K, whether or not that survives to this temperature.", "The force constants were fitted to the forces in 142 randomly displaced supercells, with Born charges found by perturbation theory with PBEsol+U, on the crystal as relaxed in that, with a U of 2.8 eV on Cr.", "The forces are those of the ferromagnetic state that was calculated, at 0 K. Heat that the spins carry is left out, and so is their scattering of phonons. That scattering would lower the lattice's part, above all where the spins are disordered. In our test at 300 K, MnF₂, MnO and MnTe, and NiO and Fe₂O₃ with a U, came out at 0.7 to 1.4 times their measured conductivities, but Cr₂O₃ at 3.4 times.", "The strongest bonds set the cubic forces' share, which says little of a loosely held atom.", "The carriers' medians are weighted by the heat that each mode carries, and that of the free path needn't be the product of the other two. These medians follow whichever modes still carry the heat, so more scattering can raise them.", "Branches are counted from the lowest at each wavevector.", "The phonons' mesh has 1,089 wavevectors, and a listed mode's share of the heat is that of all its equivalent wavevectors together. The modes nearest Γ also stand for the longer waves that the mesh misses, so their shares, and those of the lowest frequencies, depend on the mesh.", "Tunnelling between branches is in the conductivity, and is left out of the shares of the heat and of the medians.", "An element's sites are numbered in the order in which the structure lists them.", "The heat capacity and the diffusivity too are the vibrations' alone.", "Wavevectors q are in the reciprocal axes of the conventional cell.", "The remaining notes are on the crystal's structure and ground state.", "In our tests on oxides, the gap in r²SCAN with a U missed measured ones by 0.5 eV on average, and was about as often too wide as too narrow.", "r²SCAN+U can choose the wrong magnetic order, or give one to a crystal that really has none."], "values": {"conductivity_W_per_m_K": 9.1, "conductivity_by_axis_W_per_m_K": {"a": 9.0, "b": 9.0, "c": 9.2}, "isotopically_pure_conductivity_W_per_m_K": 9.1, "conductivity_in_100_nm_grains_W_per_m_K": 6.5, "frequency_below_which_heat_is_carried_in_100_nm_grains_cm-1": {"50%": 133, "90%": 311}, "percent_of_heat_by_the_lowest_three_branches_in_100_nm_grains": 77, "lattice_thermal_diffusivity_mm2_per_s": 2.4, "isochoric_heat_capacity_MJ_per_m3_K": 3.81, "heat_carriers": {"median_free_path_nm": 26, "median_speed_km_per_s": 4.7, "median_lifetime_ps": 5.0, "percent_of_heat_capacity_that_carries_half_the_heat": 0.71}, "frequency_below_which_heat_is_carried_cm-1": {"50%": 109, "90%": 280}, "percent_of_heat_by_frequency_cm-1": {"0 to 50": 8, "50 to 100": 39, "100 to 150": 25, "150 to 200": 12, "200 to 250": 4, "250 to 300": 4, "300 to 350": 3, "350 to 400": 2, "over 400": 4}, "percent_of_heat_by_branch": {"1": 29, "2": 27, "3": 28, "4": 2, "5": 2, "6": 2, "7 to 30": 10}, "modes_that_carry_the_most_heat": [{"branch": 3, "at": "q = (1/11, 0, 0)", "equivalent_wavevectors": 6, "frequency_cm-1": 64, "speed_km_per_s": 9.1, "lifetime_ps": 19, "percent_of_heat": 6.9}, {"branch": 2, "at": "q = (1/11, 0, 0)", "equivalent_wavevectors": 6, "frequency_cm-1": 38, "speed_km_per_s": 5.4, "lifetime_ps": 27, "percent_of_heat": 3.4}, {"branch": 3, "at": "q = (0, 0, 1/3)", "equivalent_wavevectors": 2, "frequency_cm-1": 70, "speed_km_per_s": 8.4, "lifetime_ps": 24, "percent_of_heat": 3.4}, {"branch": 1, "at": "q = (1/11, 0, 0)", "equivalent_wavevectors": 6, "frequency_cm-1": 33, "speed_km_per_s": 4.7, "lifetime_ps": 30, "percent_of_heat": 3.0}, {"branch": 1, "at": "q = (1/11, 0, 1/3)", "equivalent_wavevectors": 6, "frequency_cm-1": 52, "speed_km_per_s": 4.8, "lifetime_ps": 28, "percent_of_heat": 2.8}, {"branch": 1, "at": "q = (0, 1/11, 1/3)", "equivalent_wavevectors": 6, "frequency_cm-1": 52, "speed_km_per_s": 4.8, "lifetime_ps": 26, "percent_of_heat": 2.7}, {"branch": 3, "at": "q = (1/11, 0, 1/3)", "equivalent_wavevectors": 6, "frequency_cm-1": 96, "speed_km_per_s": 8.7, "lifetime_ps": 7.2, "percent_of_heat": 2.4}, {"branch": 2, "at": "q = (0, 1/11, 1/3)", "equivalent_wavevectors": 6, "frequency_cm-1": 55, "speed_km_per_s": 5.2, "lifetime_ps": 18, "percent_of_heat": 2.1}], "heat_capacity_weighted_anharmonic_linewidth_percent_of_frequency": 2.0, "cubic_forces_at_classical_thermal_displacements_percent_of_harmonic": 18, "four_phonon_percent_of_heat_carrying_phonons_scattering": 4, "tunnelling_percent_of_conductivity": 6}, "structure": {"cell": {"a": 5.021, "c": 13.595}, "sites": [["Sc", "3a", 0, 0, 0], ["Al", "3a", 0, 0, 0.4916], ["Cr", "3a", 0, 0, 0.2907], ["Cr", "3a", 0, 0, 0.795], ["O", "9b", 0.0152, 0.7173, 0.3938], ["O", "9b", 0.023, 0.3464, 0.5542]], "relaxed_in": "r²SCAN+U (U = 1 eV on Cr)", "starting_structure": "a calculated one from the Alexandria database"}, "ground_state": {"method": "r²SCAN+U", "program": "dft", "energy_above_hull_meV_per_atom": 45, "magnetic_order": "ferromagnetic"}, "notes_on_the_results": {"notes": ["The conductivity would be 4% higher without four-phonon scattering, and unchanged in the relaxation-time approximation.", "Our own correction for the longest sound waves, which phono3py's mesh samples poorly, gives 13% of the conductivity.", "The grains' walls are taken to scatter every phonon. The conductivity in grains includes 0.58 W/(m K) of tunnelling, which was calculated again with the walls' scattering added to the modes' widths.", "Tunnelling isn't calculated again for the mean values without four-phonon scattering and with one isotope of each element, but is held at 0.57 W/(m K).", "By the fitted force constants, the lowest optical mode at Γ is 236 cm⁻¹, moving the atoms mostly along c, with 49% of its kinetic energy on Sc and 37% on Cr (29% on Cr1); and the lowest mode of the waves that double the cell, at q = (0, 1/2, 1), is 157 cm⁻¹, with 35% of its kinetic energy on Sc, 34% on Cr (19% on Cr2 and 15% on Cr1) and 26% on O (14% on O2 and 12% on O1). A mode can be low because its atoms are heavy, so these shares needn't show which atom is held most loosely.", "A separate calculation of its harmonic spectrum, by frozen waves, found no imaginary mode at its own wavevectors."]}, "run_times": {"this_property": ["Drawing of randomly displaced supercells: 2 s on 4 vCPUs (AMD EPYC).", "r²SCAN+U single point, 114 runs (spin-polarised): from 7 s (50 atoms, 6 k-points) to 21 s (40 atoms, 12 k-points) on 16 vCPUs (AMD EPYC), summing to 24 min.", "r²SCAN+U single point, 32 runs (spin-polarised): from 14 s (30 atoms, 9 k-points) to 29 s (40 atoms, 2×2×2 k-mesh) on 4 vCPUs (AMD EPYC), summing to 11 min.", "PBEsol+U single point, 2 runs (10 atoms, spin-polarised): 9 s (98 k-points) and 18 s (432 k-points) on 4 vCPUs (AMD EPYC).", "PBEsol+U relaxation (10 atoms, 98 k-points, spin-polarised, 5 steps): 14 s on 4 vCPUs (AMD EPYC).", "PBEsol+U single point with band energies (10 atoms, 432 k-points, bands at 91 k-points, spin-polarised): 12 s on 16 vCPUs (AMD EPYC).", "PBEsol+U single point with band energies, 2 runs (10 atoms, 432 k-points, spin-polarised): 18 s (bands at 23 k-points) and 18 s (bands at 15 k-points) on 4 vCPUs (AMD EPYC).", "PBEsol+U DFPT permittivity and Born charges with their ground state (10 atoms, 162 k-points, further k-points of its own for the field's response, spin-polarised): 13 s on 16 vCPUs (AMD EPYC).", "phono3py and FourPhonon, phonon Boltzmann transport with three-phonon scattering and randomly sampled four-phonon processes, after a fit of force constants to given forces (10 atoms, 1,089 three-phonon q-points): 4.0 min on 16 vCPUs (Intel Xeon).", "Together these used 8.5 vCPU-hours."]}}